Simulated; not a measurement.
{"step": "Ir(C2H4)2(Cp)* → Ir(cyclo[CCHCHCHCH])(C2H4)2* + H*", "abbreviations": {"Cp": "cyclopentadienyl, C5H5"}, "face": "Ir(211)", "about": "Part of a network of reactions for the thermal atomic layer deposition of Ir on itself. The slab was cut from the crystal at rev-vdW-DF2's lattice (a = 3.859 Å), and is 8.5 Å thick, with its lowest 50% of atoms held. It has (111) terraces three atoms wide, between (100) steps. In rev-vdW-DF2's tests of this slab with Cl, CO and an adatom, a finer k-mesh than the energies' moved an energy of adsorption by up to 0.008 eV (0.4%), a wider cell (where the site was the same) by 0.009 eV (0.5%), and more held layers by 0.02 eV (1.2%), where the percentages are of those energies' mean size.", "method": "Plane-wave PAW DFT in our DFT code. rev-vdW-DF2 made the structures and vibrations, from starts that learned potentials proposed, and r²SCAN+rVV10, optB88-vdW and RPBE are single points on those structures. optB88-vdW is close kin to rev-vdW-DF2, so their agreement shows little, and RPBE has no dispersion, so it binds large fragments too weakly. A star marks what is adsorbed. Each fragment is alone in its cell on a clean face, where a film that grows is crowded and rough. Energies are electronic, with no zero-point energy unless they say so. The slab is Ir120, with its lowest 60 atoms held, in a cell of 1.82 nm² by 25 Å, with a dipole correction. Its k-mesh is 2×2 shifted for structures and 2×2 shifted for energies, which are extrapolated from a Gaussian smearing of 0.2 eV. Each energy had a search for lower electronic states. rev-vdW-DF2's also tested for a magnet, and the other methods have spin only where it found one. Wavenumbers are with the slab held still, so by the reduced mass the stretch of a bond to one of its atoms is too low, by up to about half where that atom is much the lighter. Reactants and products are each at their lowest found, and apart, from runs that aren't among those timed here. For a metal complex that any cycle doses, a whole silane, H2, O2, O3 and N2O, that is only among the forms in which it lands from the gas. Free molecules and solids were relaxed in rev-vdW-DF2 too, in cells and meshes of their own, and each method has one cutoff for them and the slab. Atoms count as bonded within 1.22 times the sum of their covalent radii plus 0.1 Å, and hollows of different stacking aren't told apart.", "search": "The learned potential PET-MAD began 18 scans and 40 guesses with the bonds half made, and refined the lowest, which it also tried at 24 other places. Another learned potential climbed from 32 copies of the lowest tops. A second search began from a low pose of Ir(C2H4)2(Cp)* that DFT had relaxed, and DFT also tried pulling that apart. DFT tried 2 of the lowest paths, and a lower one may exist. Moves between sites and conformers are taken to be faster than the step. One calculator jumped between all these structures, which is the likely cause of any warning on its trajectory's energy.", "known_errors": ["Against 15 barriers of small molecules on Ru, Rh, Ir and NiAl, derived from measurements (three are those of functionals that match molecular beams, one of them RPBE), the mean absolute error was 0.41 eV (46% of the mean size) in rev-vdW-DF2, 0.50 (55%) in r²SCAN+rVV10, 0.35 (39%) in optB88-vdW and 0.16 (18%) in RPBE. On average rev-vdW-DF2 put the 7 from the gas 0.56 eV (77%) too low, the 5 splittings on the surface 0.29 eV (31%) too low and the 3 recombinations 0.28 eV (22%) too high. In rev-vdW-DF2, 29 differences between them of over 0.2 eV (0.87 on average) were 58% off, and 86% had the right sign. So rev-vdW-DF2 missed our pass mark (0.2 eV and 25%, with differences under 50% off and 85% right in sign). RPBE met it. Trends between faces are barely tested. No measured case had a halogen, a precursor or a large ligand, or was on Mo or a silicide.", "In all 26 whole reactions that were checked against tabulated enthalpies (of metal halides, carbonyls and RuO₄), all four methods put the way from the gaseous precursor to the film too far uphill, by a mean 1.6 to 1.9 eV a molecule (47% to 57% of the mean size). Their spread doesn't show this error, and how it's shared among the steps is unknown.", "A random 162 steps were searched again on PET-MAD alone, about three times as hard and from another seed. In rev-vdW-DF2 its top was over 0.1 eV lower (about 14% of a typical barrier) in 24, and that much higher in 11. Only 10 of the lower ones were converged saddles that lead to the products, and those were at most 0.5 eV lower.", "As a test of the program alone, VASP made r²SCAN+rVV10 single points on the same structures for 1099 steps of smaller fragments without spin. Its barriers differed from our DFT code's by a mean 0.004 eV (0.6% of their mean size), and by at most 0.03."], "outcome": "The top is a saddle that was converged on DFT's forces, with a negative curvature along its mode. DFT relaxations from its two sides gave the structures before and after it. Those could stop at 0.05 eV/Å, so either may be a shelf and no true minimum.", "top_above_the_reactants_eV": {"rev-vdW-DF2": 1.1, "r²SCAN+rVV10": 1.07, "optB88-vdW": 1.23, "RPBE": 1.41, "range": "0.34 eV, 28% of their mean size (0.16 eV without RPBE)"}, "top_above_the_free_molecule_eV": {"rev-vdW-DF2": -3.82, "r²SCAN+rVV10": -4.56, "optB88-vdW": -3.51, "RPBE": -0.93, "range": "3.63 eV, 113% of their mean size (1.05 eV without RPBE)", "signs": "agree"}, "reaction_energy_eV": {"rev-vdW-DF2": -0.74, "r²SCAN+rVV10": -0.85, "optB88-vdW": -0.63, "RPBE": -0.68, "range": "0.22 eV, 30% of their mean size (0.22 eV without RPBE)", "signs": "agree"}, "rates": {"about": "By transition-state theory, at kT/h over the highest in free energy of the top and the two sides, with no tunnelling, diffusion or count of equivalent paths. Where two fragments meet, a constant is per site, and is to be multiplied by both coverages. The adsorbate's atoms vibrate harmonically on a rigid slab, with imaginary modes and those under 50 cm⁻¹ raised to that, which understates the entropy of what is loosely bound.", "°C": [200, 300, 400], "forward": {"rev-vdW-DF2_zero_point_change_to_the_top_eV": -0.07, "rev-vdW-DF2_prefactor_over_the_top_at_300_°C_per_s": "4.1e+11", "log10_rate_constant_per_s": {"rev-vdW-DF2": [0.7, 2.6, 3.9], "r²SCAN+rVV10": [1.0, 2.9, 4.2], "optB88-vdW": [-0.7, 1.4, 3.0], "RPBE": [-2.7, -0.2, 1.6], "range": [3.7, 3.1, 2.6], "range_without_RPBE": [1.7, 1.5, 1.2]}}, "backward": {"rev-vdW-DF2_zero_point_change_to_the_top_eV": 0.06, "rev-vdW-DF2_prefactor_over_the_top_at_300_°C_per_s": "6.4e+11", "log10_rate_constant_per_s": {"rev-vdW-DF2": [-8.3, -4.8, -2.4], "r²SCAN+rVV10": [-9.2, -5.5, -3.0], "optB88-vdW": [-8.6, -5.0, -2.6], "RPBE": [-11.1, -7.1, -4.3], "range": [2.8, 2.3, 1.9], "range_without_RPBE": [0.9, 0.7, 0.6]}}, "from_the_gas": {"about": "Of an ideal gas that is trapped at every collision, and then either leaves or takes this step, on 15 sites a nm².", "collisions_per_site_and_s_at_10_Pa": [4600.0, 4100.0, 3800.0], "log10_chance_per_collision": {"rev-vdW-DF2": [0.0, 0.0, 0.0], "r²SCAN+rVV10": [0.0, 0.0, 0.0], "optB88-vdW": [0.0, 0.0, 0.0], "RPBE": [0.0, 0.0, 0.0], "range": [0.0, 0.0, 0.0], "range_without_RPBE": [0.0, 0.0, 0.0]}}}, "in_rev-vdW-DF2": {"apart": {"Ir(C2H4)2(Cp)*": "Ir to 5 Ir; C to 1 Ir (×6); H to 1 Ir", "Ir(cyclo[CCHCHCHCH])(C2H4)2*": "Ir to 5 Ir; C to 1 Ir (×7); H to 1 Ir", "H*": "H to 2 Ir"}, "along_the_path": {"before": {"eV_against_the_top_on_the_structures_mesh": -0.32, "parting_C14–H15_Å": 1.11, "bonded": "Ir to 5 Ir; C to 1 Ir (×4); C to 2 Ir; H to 1 Ir"}, "top": {"eV_against_the_top_on_the_structures_mesh": 0.0, "parting_C14–H15_Å": 1.42, "bonded": "Ir to 5 Ir; C to 1 Ir (×3); C to 2 Ir (×2); H to 1 Ir (×2)"}, "after": {"eV_against_the_top_on_the_structures_mesh": -0.59, "parting_C14–H15_Å": 2.55, "bonded": "Ir to 5 Ir; C to 1 Ir (×3); C to 2 Ir (×2); H to 1 Ir (×2)"}}, "at_the_top": {"bonds_to_the_slab_Å": {"Ir1–Ir(s)": [2.67, 2.7, 2.76, 2.76, 2.85], "C2–Ir(s)": [2.1], "C11–Ir(s)": [2.12, 2.35], "H13–Ir(s)": [1.85], "C14–Ir(s)": [2.01, 2.41], "H15–Ir(s)": [1.73], "C16–Ir(s)": [2.43], "C22–Ir(s)": [2.15]}, "own_bonds_Å": {"Ir1–C5": 2.22, "C2–C5": 1.49, "Ir1–C8": 2.19, "C8–C11": 1.5, "C11–H13": 1.2, "C14–C16": 1.43, "Ir1–C18": 2.12, "C16–C18": 1.46, "Ir1–C20": 2.24, "C18–C20": 1.45, "C14–C22": 1.49, "C20–C22": 1.5}, "bader_charge_e": -0.3, "bader_charges_e": {"Ir1": 0.33, "C2": -0.12, "C5": -0.08, "C8": -0.08, "C11": -0.21, "C14": -0.17, "C16": -0.08, "C18": -0.08, "C20": -0.07, "C22": -0.09}, "work_function_eV": {"clean": 5.53, "with_it": 4.67}, "d_band_centre_of_the_bonded_atoms_when_clean_eV": -2.08, "largest_move_of_a_slab_atom_Å": 0.29, "wavenumbers_cm-1": "760i 88 104 113 132 165 177 194 230 235 258 261 294 305 344 422 431 465 485 529 575 584 598 619 645 752 760 779 798 807 835 867 919 934 963 967 986 988 1005 1018 1033 1056 1076 1110 1121 1153 1196 1206 1209 1282 1287 1346 1377 1389 1405 1414 1750 1956 2922 2929 2956 2971 2971 2990 3002 3059 3071 3082 3107", "structure_Å": "Ir1 0.00 0.00 1.03; C2 -1.95 -2.03 2.16; H3 -1.42 -2.94 2.49; H4 -3.03 -2.13 2.37; C5 -1.33 -0.76 2.64; H6 -2.08 0.00 2.84; H7 -0.68 -0.88 3.52; C8 -0.51 1.89 2.02; H9 -0.36 1.76 3.10; H10 0.20 2.62 1.61; C11 -1.94 2.22 1.70; H12 -2.67 1.93 2.46; H13 -2.05 3.42 1.71; C14 3.41 -0.55 1.42; H15 4.79 -0.55 1.74; C16 2.62 0.50 1.97; H17 3.00 1.48 2.25; C18 1.43 -0.10 2.59; H19 1.05 0.26 3.55; C20 1.34 -1.45 2.09; H21 0.75 -2.23 2.57; C22 2.64 -1.83 1.46; H23 3.13 -2.68 1.96; Ir(s) -0.02 1.39 -1.35; Ir(s) 0.50 -1.30 -1.35; Ir(s) 2.37 0.57 -0.44; Ir(s) -1.74 -1.79 0.08; Ir(s) -2.32 0.97 0.03; Ir(s) -2.81 3.64 0.03; Ir(s) 4.85 -0.41 0.02; Ir(s) 2.95 -2.22 -0.64"}}, "notes": ["Whatever has over nine atoms other than H is in a wider cell than the rest. Each energy is taken against its own cell's clean slab."], "doubts": ["Some of these results are doubtful; see the notes after them."], "notes_on_the_results": {"doubts": ["Ir(C2H4)2(Cp)* has a ring that lies on the slab, and holds its Ir by only one carbon, so it's well on the way to splitting.", "Ir(cyclo[CCHCHCHCH])(C2H4)2* has a ring that lies on the slab, and holds its Ir by only one carbon, so it's well on the way to splitting.", "On PET-MAD the molecule broke as it landed in 14 of 112 tries, so it probably also has a faster way to split than this one."]}, "run_times": ["a search for a fragment's poses with the learned potential PET-MAD (143 atoms): 3,011 s on 16 vCPUs (Intel Xeon).", "a search for a step's saddles with the learned potential PET-MAD, 2 runs (143 atoms): 3,057 to 3,058 s each on 16 vCPUs (Intel Xeon).", "rev-vdW-DF2 search for a saddle and its ends in our DFT code, with the learned potential PET-MAD choosing the steps, 4 runs (143 atoms): 1,377 to 5,421 s each on 16 vCPUs (AMD EPYC, Intel Xeon).", "rev-vdW-DF2 relaxation of a slab in our DFT code (120 atoms): 117 s on 16 vCPUs (AMD EPYC).", "rev-vdW-DF2 single point on a slab in our DFT code, with a search for lower electronic states, 3 runs (120 to 143 atoms): 74 to 1,410 s each on 16 vCPUs (AMD EPYC, Intel Xeon).", "r²SCAN+rVV10 single point on a slab in our DFT code, with a search for lower electronic states, 2 runs (120 to 143 atoms): 294 to 414 s each on 16 vCPUs (AMD EPYC, Intel Xeon).", "optB88-vdW single point on a slab in our DFT code, with a search for lower electronic states, 2 runs (120 to 143 atoms): 106 to 214 s each on 16 vCPUs (AMD EPYC, Intel Xeon).", "RPBE single point on a slab in our DFT code, with a search for lower electronic states, 2 runs (120 to 143 atoms): 81 to 185 s each on 16 vCPUs (AMD EPYC, Intel Xeon).", "searches for saddles and their ends with a learned potential, and not DFT (143 atoms): 36 s on one shared H100.", "rev-vdW-DF2 force constants of an adsorbate by finite differences in our DFT code, 4 runs (143 atoms): 1,365 to 3,282 s each on 16 vCPUs (AMD EPYC, Intel Xeon)."]}